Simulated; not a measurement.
{"formula": "Hf2Ru3Ga", "space_group": "P4/mmm", "property": "plasma frequency and Fermi velocity", "method": {"name": "r²SCAN", "program": "The DFT code and BoltzTraP2 26.3.1", "known_error": "In our tests on 28 metals, its plasma frequencies missed the measured ones by 13% in the median and were mostly too high, most of all in the magnets Fe and FeSn, at 1.7 and 2.6 times the measured."}, "notes": ["BoltzTraP2 interpolated the bands from 216 irreducible k-points. The sums over the Fermi surface are at 300 K, without spin–orbit coupling. The plasma frequency is Drude's, unscreened. All electrons are taken to have one mean free path λ, which isn't calculated. Correlations that make electrons heavier are left out."], "structure": {"cell": {"a": 3.189, "c": 9.288}, "sites": [["Hf", "2g", 0, 0, 0.1769], ["Ru", "1c", 0.5, 0.5, 0], ["Ru", "2h", 0.5, 0.5, 0.346], ["Ga", "1b", 0, 0, 0.5]], "relaxed_in": "r²SCAN", "starting_structure": "a calculated one from the Alexandria database"}, "values": {"plasma_frequency_eV": 4.75, "rms_fermi_velocity_1e5_m_per_s": 6.14, "resistivity_times_mean_free_path_1e-16_ohm_m2": 14.6, "lowest_plasma_frequency_eV": 4.66, "highest_plasma_frequency_eV": 4.79, "resistivity_times_mean_free_path_along_best_axis_1e-16_ohm_m2": 13.8, "resistivity_times_mean_free_path_along_worst_axis_1e-16_ohm_m2": 15.1}, "ground_state": {"method": "r²SCAN", "program": "dft", "energy_above_hull_meV_per_atom": 11, "magnetic_order": "none"}, "notes_on_the_results": {"notes": ["The plasma frequency is 4.79 eV in the ab plane and 4.66 along c, with a root mean square of 4.75. On their own k-mesh, these sums have 0.36 states per eV and atom at the Fermi level.", "The resistivity times λ is 15.1 × 10⁻¹⁶ Ω m² in the ab plane and 13.8 along c, with a harmonic mean of 14.6."]}, "run_times": {"this_property": ["r²SCAN single point with band energies, 3 runs (6 atoms, 432 k-points): from 11 s (bands at 90 k-points) to 31 s (bands at 320 k-points) on 4 vCPUs (AMD EPYC), summing to 58 s.", "BoltzTraP2, band interpolation and Boltzmann transport, 2 runs (6 atoms, 5 bands): 6 s (90 irreducible k-points) and 8 s (216 irreducible k-points) on 4 vCPUs (AMD EPYC).", "Together these used 4.8 vCPU-minutes."]}}